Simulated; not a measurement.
{"formula": "Pt2AuZn4", "space_group": "Cmmm", "property": "surface energy and work function", "of": {"face": "(0 0 1)", "terminations": ["AuZn2, with Pt2Zn2 at 2.20 Å beneath it as cut", "Pt2Zn2, with AuZn2 at 2.20 Å beneath it as cut"]}, "method": {"name": "r²SCAN on a slab", "program": "dft", "known_error": "In our r²SCAN tests, work functions were 0.2 eV too low on average and up to 0.7 (37 faces of 16 crystals), and five elements' mean surface energies within 21% of measurement; compounds' are untested."}, "notes": ["The surface stress is rough: in our test on one face of a metal, it went from 0.8 to 1.9 N/m with the mesh and the thickness.", "The cut breaks 15.9 Pt–Zn (2.62 Å), 15.9 Zn–Zn (3.12 Å), 7.9 Au–Zn (2.70 Å) and 7.9 Pt–Au (3.06 Å) bonds per nm², for the two new faces together.", "The slab's two sides differ, so its energy and stress are their means, and any pair of numbers is in the order of the terminations.", "The slab is bare and stoichiometric. A learned potential (PET-OMat) chose its cut and starting positions, from which r²SCAN relaxed it, with its middle held. A reconstruction may have been missed, and no other thickness was tried.", "The values leave out spin–orbit coupling."], "values": {"mean_surface_energy_J_per_m2": 1.09, "work_function_eV": [4.69, 4.74], "mean_tensile_surface_stress_averaged_over_directions_N_per_m": 2.5, "outer_atoms_move_out_from_slab_middle_A": [{"Au": 0.14, "Zn": -0.01}, {"Pt": -0.12, "Zn": 0.16}]}, "structure": {"cell": {"a": 5.696, "b": 8.853, "c": 4.392}, "sites": [["Pt", "4i", 0, 0.2594, 0], ["Au", "2c", 0.5, 0, 0.5], ["Zn", "4f", 0.25, 0.25, 0.5], ["Zn", "4g", 0.223, 0, 0]], "relaxed_in": "r²SCAN", "starting_structure": "a calculated one from the Alexandria database", "slab": {"atoms": 28, "thickness_A": 17.6, "surface_cell": {"a": 5.26, "b": 5.26, "gamma": 114.5}}}, "ground_state": {"method": "r²SCAN", "program": "dft", "energy_above_hull_meV_per_atom": 13, "magnetic_order": "none"}, "run_times": {"this_property": ["The learned potential PET-OMat, first guess at the structure, which DFT may not use (7 atoms): 7 s on 4 vCPUs (AMD EPYC).", "The learned potential PET-OMat, screening and relaxations of candidate slabs, 3 runs (at most 112 atoms): from 58 s (1 face) to 5.2 min (12 faces) on 16 vCPUs (AMD EPYC), summing to 7.5 min.", "r²SCAN relaxation in a fixed cell, 5 runs (cell with vacuum): from 30 s (28 atoms, 49 k-points, 4 steps) to 75 s (56 atoms, 36 k-points, 5 steps) on 16 vCPUs, summing to 4.0 min.", "r²SCAN single point, 10 runs: from 11 s (7 atoms, 1,815 k-points) to 64 s (28 atoms, 130 k-points, cell with vacuum) on 16 vCPUs, summing to 5.7 min.", "Together these used 4.6 vCPU-hours.", "These runs were for 5 cuts of its faces together."]}}